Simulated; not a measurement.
{"film": "amorphous InGaZnO₄ (cooled at 3 K/ps)", "defect": "a doubly ionised oxygen vacancy", "series": "Oxygen vacancies in whole cells of amorphous In–Ga–Zn oxides, from film to film", "method": "Plane-wave PAW DFT in our DFT code, at the one k-point (¼, ¼, ¼) and at the film's own fixed lattice. r²SCAN found the structures, with the middle of a smooth cutoff at 330 eV in the searches and then at 540 eV. HSE06, DD-PBE0 and HISS are single points at those structures, at 510 eV. DD-PBE0 has 1/ε∞ = 0.275 of exact exchange, by the film's calculated ε∞, and HISS is a double range-separated hybrid. An even number of electrons was relaxed without spin, and then tested for a lower magnetic state in r²SCAN, but not in the hybrids. \"HSE06, relaxed\" has each structure converged again in HSE06. The search alone was at the k-point (½, ½, ½). A site is named by the metals about its O in the perfect film. A vacancy's site is the O's place that is left over when all O are matched to those by the least movement. The vacancy was relaxed at every O, and again with each near O halfway into it. Further starts came from a learned potential, which relaxed nine hard shakes at every O, and annealed the 16 lowest sites for 16 ps at up to 900 K. The neutral vacancy was relaxed at every O and about the lowest ionised forms, with metals drawn together, but had no anneal of its own, which may raise the level. A neutral form counts only if it keeps its electrons, though one that gives them to the conduction band may lie lower. A minimum or a hop wasn't kept if its atoms that move over 0.5 Å (16 or more, for a neutral form) form a chain across the cell, and so join their own images. A glass can relax for good when it's disturbed. So at low or limiting minima the defect was undone and the film relaxed, and any gain of over 0.05 eV was added back there, and at each minimum that is nearer to that film than to the first. That test can miss a gain, so a low site may still owe some of its depth to one. It can also find a gain that a form hadn't taken, which puts that form too high. A vacancy's O was put back in its own place and in other holes, 24 of them for the lowest sites. A minimum's chain across the cell was counted from the first film. But once the search had ended, up to two refused minima of charge +2 were tested further, if they lay over 0.05 eV under the lowest and had no chain as counted from a film that had relaxed for good. Each was kept if it stayed that low after more tests for a gain, and also after allowing for its change against plain vacancies in a cell four times as large. A gain that those tests found was also added back at any kept minimum that is nearer to its film than to every earlier one. The table's energies are r²SCAN single points at 540 eV on the search's structures. An O's lowest minimum may also be one that the search for hops came upon, and the low sites were searched hardest. The cell's lowest were relaxed again at 540 eV. A linear fit of ours, of the hybrids' energies to interatomic distances, then picked any further minima of charge +2 that a hybrid might put under the lowest, and up to three of those were converged too. One was passed over if it lay in another relaxed film, or if its own or a neighbour's undoing showed a gain in r²SCAN, or by that fit one of over half its depth in a hybrid. No value is the fit's. A formation energy has the Fermi level at the same method's conduction edge, with the atoms at rest, counts O from ½O₂ and H from ½H₂, and has Kumagai and Oba's correction for a charge's images, as the mean over the cell's converged structures at that charge. The level is the Fermi level at which the lowest forms that were found at the two charges tie, wherever they lie in the cell. It's counted from that edge, so one in the gap is negative. Lengths, charges and harmonic wavenumbers are r²SCAN's. In, Ga and Zn count as bonded to O within 2.65, 2.35 and 2.5 Å, and to H within 2.45, 2.2 and 2.25. A bond to O is broken or made if it passes that by 0.15 Å on both sides.", "film's_making": "The film is modelled by 8 cubic, periodic and stoichiometric cells of 168 atoms, with no surface and no hydrogen of their own. A learned potential cooled each from a melt, at 3 K/ps from 1,900 to 700 K, at no pressure. r²SCAN relaxed the cells to zero pressure, though a cube keeps a shear stress of about 1 GPa, and aged them: it put a vacancy (neutral, and +2) or a proton at each O, or a hydride beside each metal atom, relaxed, undid that and relaxed again, and kept any form that was over 0.04 eV lower with no O–O or metal–metal bond. A wider search can still find lower ones. A sputtered or ALD film isn't made so, and its structure may differ.", "known_errors": "In six cells of different compositions, r²SCAN's search for the ionised vacancy went on with more starts at every O, about 65% more hops and a longer anneal at 1,000 K, which lowered the lowest site in two, by 0.05 and 0.15 eV (2 and 10% of the long-range barrier). None of those cells was of lowered density. A minimum that is nearer to several relaxed films than to the first takes the greatest of their gains, which may be too much. At the search's own sites every method takes r²SCAN's gain, which the lowest has in about a third of the cells. Some of a site's depth in a hybrid may be a gain of the film's that r²SCAN lacks. The remaining tests were of defects at single sites in such films. Forms in five compositions were relaxed again in cells eight times as large, in r²SCAN at the lower cutoff and with no new search. Some bare vacancies then gave their electrons to the band, and fell by 0.4 to 1.5 eV (30% of r²SCAN's gap or more), so the small cell can hold forms that a film wouldn't. They were all three neutral ones whose filled level lay within 0.3 eV of the conduction edge, three of 13 from there to 0.7, and seven of nine at +1 within 0.6, but none of 13 deeper forms. With electrons kept at the defect, 39 levels moved by 0.05 eV (root mean square; 4% of that gap), and 81 formation energies by 0.06, but 20 others, in which more than five atoms move over 0.5 Å, by 0.18 (15%). At the same structures, 16 r²SCAN levels differed in VASP by 0.04 eV, and 40 formation energies by 0.07 (root mean squares; 3 and 5% of the gap). From each method's conduction edge, 29 levels lay on average 0.57 eV higher in r²SCAN than in the RPA with G₀W₀'s edge, and 0.40 higher in HSE06 (19 and 14% of G₀W₀'s gap). DD-PBE0's and HISS's differed from the RPA's by 2 and 5% of it (root mean squares), though their gaps are 17% wider.", "lab_check": "We found no measured thermodynamic level or formation energy of this defect in an amorphous film, so those and their trends with composition are unchecked. In crystalline ZnO, each method makes the vacancy deep, with no stable +1 charge, as is observed. Its filled level's depth there was 32% (1.0 eV) less than its absorption peak's energy in HSE06, which misses our bar of 0.8 eV, and 9 to 11% less in DD-PBE0 and HISS. With no bar set, 53 neutral vacancies' filled levels in amorphous InGaZnO₄ were compared with the mean optical depths of states in two sorts of transistor, which were put down to vacancies only by comparison with DFT. On average HSE06's were 17 and 31% too shallow, DD-PBE0's 36 and 13% too deep, and HISS's within 15%. HSE06's gap of amorphous InGaZnO₄ is 21% under measured ones, and DD-PBE0's and HISS's are 8 to 9% over.", "cell": {"name": "cell 8", "atoms": "In24 Ga24 Zn24 O96", "side_Å": 12.8, "film's_density_g/cm³": 5.88, "defects_per_cm³": "5e+20"}, "table_in_r²SCAN": {"columns": "the O that was taken out and its metals; after a plain relaxation, the O whose place is vacant, the furthest move of an atom in Å and the energy; and the energy of the lowest minimum that was found with the first O's place vacant. Energies are in eV, over the table's lowest.", "rows": ["72 In2GaZn 72 0.6 2.30 2.30", "73 InGa2 73 1.0 2.10 1.74", "74 GaZn3 74 0.4 1.56 1.39", "75 In3Zn 75 1.2 2.17 2.17", "76 InGaZn 104 1.7 1.41 1.74", "77 In3Ga 77 0.6 1.40 1.15", "78 In2Zn 78 0.3 1.16 1.08", "79 In2GaZn 79 0.7 1.76 1.76", "80 In2GaZn 77 1.4 1.71 1.61", "81 GaZn2 97 1.8 1.19 none", "82 GaZn3 82 1.1 2.15 2.15", "83 In2Ga 156 1.7 1.19 0.15", "84 InGa2 84 1.1 2.78 2.78", "85 In3Ga 85 0.9 2.20 2.20", "86 Ga3Zn 158 1.4 1.74 1.51", "87 In2GaZn 87 1.2 1.51 1.51", "88 InGa2 88 0.8 1.16 0.70", "89 InGaZn 122 3.2 1.15 2.64", "90 In3Ga 90 1.1 1.29 1.29", "91 GaZn2 91 0.7 1.15 1.15", "92 In2GaZn 92 0.7 1.54 1.48", "93 In2GaZn 140 3.2 1.12 3.07", "94 InGaZn 79 2.5 1.76 2.07", "95 InGa3 95 0.9 2.27 2.27", "96 In3Ga 91 3.1 1.58 none", "97 InGaZn 97 1.0 0.85 0.85", "98 InGaZn2 98 1.0 1.65 1.39", "99 In2GaZn 99 0.8 3.41 2.90", "100 In2GaZn 100 1.1 1.17 1.17", "101 In2Ga2 101 1.2 0.87 0.87", "102 In2Zn2 102 0.8 1.40 1.40", "103 GaZn3 103 0.9 0.93 0.93", "104 InGaZn2 104 1.5 1.41 1.41", "105 InZn3 105 1.1 1.56 0.90", "106 In2GaZn 106 1.0 1.95 1.95", "107 In2Zn2 87 1.7 2.16 2.35", "108 InGaZn2 108 1.1 1.61 1.51", "109 InGa2 101 2.6 0.94 none", "110 Ga2Zn 110 1.1 1.45 1.45", "111 In2Ga 111 0.7 2.93 2.01", "112 InGaZn 118 1.6 1.75 1.93", "113 In2Zn2 164 1.8 1.75 1.84", "114 In2Ga 114 1.1 2.18 2.18", "115 InGaZn 115 0.9 2.38 2.11", "116 InGaZn2 139 1.8 1.29 1.53", "117 Ga3 117 1.6 1.52 0.47", "118 In3 118 0.6 1.56 1.42", "119 In2Zn 119 1.2 1.22 1.22", "120 InGaZn2 120 1.2 1.29 1.29", "121 In2Zn2 121 1.0 1.94 1.94", "122 InGaZn2 122 0.9 0.52 0.22", "123 In2Zn 123 0.8 2.00 1.91", "124 InGaZn 124 1.0 2.22 2.22", "125 InZn3 125 1.0 2.54 2.29", "126 Ga2Zn 126 1.4 1.34 1.34", "127 Ga3 127 0.8 1.55 1.27", "128 Ga2Zn 128 1.0 2.55 2.33", "129 Ga2Zn 129 1.0 2.82 2.74", "130 In2Ga2 130 0.6 1.72 1.15", "131 In2Zn2 131 0.5 0.86 0.58", "132 InGaZn 122 1.9 0.73 0.71", "133 GaZn3 133 0.7 0.83 0.68", "134 In2GaZn 134 1.2 1.44 1.36", "135 In2Zn 135 0.8 0.99 0.80", "136 In3Zn 136 1.2 0.90 0.84", "137 In3Ga 119 2.4 1.22 2.37", "138 In2GaZn 138 0.8 1.59 1.45", "139 InGaZn 139 0.9 1.34 1.29", "140 InGa 140 1.3 1.12 1.12", "141 InGaZn2 141 1.1 2.22 2.00", "142 InGaZn 142 1.1 2.89 2.89", "143 In2GaZn 143 0.8 1.30 1.19", "144 InGaZn2 144 1.3 0.00 0.00", "145 InGa2Zn 145 1.3 2.58 2.58", "146 In2GaZn 146 0.7 2.49 2.49", "147 InGa2Zn 147 1.2 1.40 1.40", "148 In2Ga2 155 1.6 1.03 1.30", "149 InGaZn 149 0.7 2.87 1.92", "150 InGaZn 150 1.2 0.78 0.76", "151 InGa2Zn 151 0.8 2.33 2.33", "152 In2GaZn 152 0.6 1.51 1.16", "153 In2GaZn 153 0.8 1.07 0.88", "154 Ga2Zn2 154 1.2 2.04 1.76", "155 InGa2Zn 155 0.5 0.96 0.96", "156 In3Zn 101 1.9 0.94 1.08", "157 In2Zn2 157 0.7 1.26 1.16", "158 InGa2 158 0.7 1.43 1.40", "159 InZn3 159 0.5 1.23 0.93", "160 GaZn2 160 0.9 3.30 3.30", "161 In2GaZn 161 1.1 1.80 1.80", "162 InGa2 162 0.9 2.24 2.24", "163 InGa2Zn 163 0.8 2.24 2.24", "164 InGaZn2 164 0.6 1.75 1.50", "165 InGa2 165 0.9 1.19 1.12", "166 In3 166 0.6 1.20 0.78", "167 In3Zn 167 0.9 2.03 2.03"], "after_a_plain_relaxation": {"mean_eV": 1.63, "standard_deviation_eV": 0.63, "mean_by_metals_eV": {"In2Ga2": "1.21 at 3 sites", "InGaZn2": "1.30 at 9 sites", "In2Zn": "1.34 at 4 sites", "GaZn3": "1.37 at 4 sites", "In3Zn": "1.51 at 4 sites", "In3Ga": "1.54 at 5 sites", "In2Zn2": "1.56 at 6 sites", "InGaZn": "1.68 at 12 sites", "InGa2": "1.69 at 7 sites", "In2GaZn": "1.73 at 16 sites", "InZn3": "1.77 at 3 sites", "GaZn2": "1.88 at 3 sites", "InGa2Zn": "1.90 at 5 sites", "Ga2Zn": "2.04 at 4 sites", "In2Ga": "2.10 at 3 sites"}}}, "cell's_gap_eV": {"r²SCAN": 1.43, "HSE06": 2.55, "DD-PBE0": 3.5, "HISS": 3.5, "HSE06, relaxed": 2.6}, "lowest_at_charge_+2": [{"site": "O 144 (InGaZn2)", "its_metals_in_the_perfect_film_(and_how_many_O_each_has)": "Ga at 1.90 Å (5 O), Zn at 2.00 Å (4 O), In at 2.09 Å (5 O), Zn at 2.15 Å (4 O)", "film's_change": {"furthest_move": "O by 1.32 Å", "move_over_0.5_Å": "7 O and 1 In", "bonds_broken": "3 In–O and 2 Zn–O", "bonds_made": "3 In–O and 3 Zn–O"}, "atoms_within_3.5_Å_xyz": "O 1.55 -0.72 -0.42; In -1.55 1.09 0.16; O -0.16 0.70 1.85; Ga 1.49 0.03 1.35; O -0.05 1.77 -1.02; O -1.66 -1.10 -0.62; Zn -0.02 -2.01 -0.59; Zn 1.24 0.53 -1.88; Zn -1.77 -0.67 -2.57; O 0.08 -0.40 -3.17; O 1.68 -1.50 2.32; O -3.08 0.11 1.27; O 2.96 1.14 1.27; O -2.70 1.08 -1.83", "formation_energy_eV": {"r²SCAN": 1.94, "HSE06": 2.09, "DD-PBE0": 2.92, "HISS": 3.05, "HSE06, relaxed": 2.16}, "notes": ["Here or in a minimum beside it the film itself has relaxed for good, for which 0.18 eV, from the search, was added to every method's energy."]}, {"site": "O 83 (In2Ga)", "its_metals_in_the_perfect_film_(and_how_many_O_each_has)": "Ga at 1.85 Å (4 O), In at 2.17 Å (6 O), In at 2.21 Å (6 O)", "film's_change": {"furthest_move": "Ga by 1.58 Å", "move_over_0.5_Å": "3 Ga, 10 O and 2 In", "bonds_broken": "5 In–O, 2 Ga–O and 4 Zn–O", "bonds_made": "6 In–O, 3 Ga–O and 3 Zn–O"}, "atoms_within_3.5_Å_xyz": "O 1.87 0.20 -0.17; O -0.78 1.26 -1.34; O -0.33 -2.08 0.19; Ga 1.49 -1.52 0.33; In -1.15 -1.00 -1.65; Zn 1.18 1.07 -1.82; In -0.82 2.52 0.36; O 0.68 -0.61 -2.66; Ga 2.28 1.44 1.08; O 1.23 2.80 0.52; O -2.38 1.75 1.42; O 2.12 -1.49 2.10; O -3.14 -1.02 -0.50; Zn -0.85 -2.54 2.13; O 1.61 1.13 2.84; O -0.61 -0.99 3.28; Zn -3.30 0.19 1.10", "formation_energy_eV": {"r²SCAN": 2.08, "HSE06": 2.28, "DD-PBE0": 3.13, "HISS": 3.39, "HSE06, relaxed": 2.33}}, {"site": "O 83 (In2Ga)", "its_metals_in_the_perfect_film_(and_how_many_O_each_has)": "Ga at 1.85 Å (4 O), In at 2.17 Å (6 O), In at 2.21 Å (6 O)", "film's_change": {"furthest_move": "Ga by 1.57 Å", "move_over_0.5_Å": "3 Ga, 10 O, 2 In and 1 Zn", "bonds_broken": "5 In–O, 2 Ga–O and 5 Zn–O", "bonds_made": "6 In–O, 3 Ga–O and 2 Zn–O"}, "atoms_within_3.5_Å_xyz": "O 1.85 0.22 -0.22; O -0.79 1.27 -1.40; O -0.33 -2.07 0.15; Ga 1.48 -1.51 0.29; In -1.15 -0.99 -1.70; Zn 1.17 1.08 -1.88; In -0.84 2.54 0.29; O 0.68 -0.60 -2.71; Ga 2.26 1.46 1.03; O 1.22 2.82 0.45; O -2.39 1.72 1.35; O 2.12 -1.47 2.05; O -3.14 -1.08 -0.56; Zn -0.86 -2.53 2.09; O 1.58 1.15 2.78; Zn -3.25 0.10 1.04; O -0.63 -0.98 3.23", "formation_energy_eV": {"r²SCAN": 2.1, "HSE06": 2.33, "DD-PBE0": 3.2, "HISS": 3.48, "HSE06, relaxed": 2.33}, "notes": ["Converging it again in HSE06 moved an atom by 0.5 Å, to the same structure as another site, so the two count once in relaxed HSE06."]}], "lowest_at_charge_0,_from_216_starts": [{"site": "O 166 (In3)", "trapped_electrons": {"of_the_highest_filled_level": "In with 3 O has 29% (and gains 0.93 e), In with 5 O has 8% (and gains 0.22 e)", "closest_of_those_metals": "In–In at 3.04 Å, against 3.24 in the perfect film"}, "film's_change": {"furthest_move": "O by 1.10 Å", "move_over_0.5_Å": "2 O, 2 In and 1 Zn", "bonds_broken": "3 In–O and 1 Zn–O", "bonds_made": "3 In–O"}, "atoms_within_3.5_Å_xyz": "In -0.94 -1.38 -0.03; In -0.91 1.36 1.29; O 1.14 1.89 0.38; In 1.64 0.86 -1.46; O -0.09 0.42 -2.76; Ga 2.21 0.80 1.68; O 0.54 -2.90 0.26; O 0.61 1.01 2.78; O 1.94 -1.10 2.09; O 3.13 0.32 0.07; O -1.73 2.62 -0.38; O -1.13 -2.31 -2.14", "formation_energy_eV": {"r²SCAN": 2.83, "HSE06": 2.59, "DD-PBE0": 2.63, "HISS": 2.94, "HSE06, relaxed": 2.59}}, {"site": "O 166 (In3)", "trapped_electrons": {"of_the_highest_filled_level": "In with 3 O has 28% (and gains 0.89 e), In with 5 O has 9% (and gains 0.24 e)", "closest_of_those_metals": "In–In at 3.01 Å, against 3.24 in the perfect film"}, "film's_change": {"furthest_move": "O by 1.08 Å", "move_over_0.5_Å": "1 O, 1 In and 1 Zn", "bonds_broken": "2 In–O and 1 Zn–O", "bonds_made": "1 In–O"}, "atoms_within_3.5_Å_xyz": "In -0.98 -1.35 -0.09; In -0.89 1.34 1.27; O 1.13 1.89 0.38; In 1.67 0.87 -1.46; O -0.04 0.41 -2.77; Ga 2.22 0.82 1.68; O 0.52 -2.87 0.24; O 0.63 1.03 2.78; O 1.94 -1.08 2.07; O -1.71 2.62 -0.39; O 3.16 0.37 0.07; O -1.11 -2.34 -2.17; O -2.86 -0.24 -1.93", "formation_energy_eV": {"r²SCAN": 2.88, "HSE06": 2.58, "DD-PBE0": 2.61, "HISS": 2.89, "HSE06, relaxed": 2.58}}], "level_(+2/0)_from_the_conduction_edge_eV": {"r²SCAN": 0.45, "HSE06": 0.24, "DD-PBE0": -0.15, "HISS": -0.08, "HSE06, relaxed": 0.21}, "methods_agree_on_its_sign": false, "notes": ["The defect was undone at 54 minima of charge +2, and gains of up to 0.18 eV were added back at 6 of all 508."], "run_times": ["rough r²SCAN relaxations of a search, in our DFT code, 116 runs (167 atoms): 63 to 3,434 s each on 4 vCPUs (AMD EPYC, Intel Xeon).", "relaxations with a learned potential, and not DFT, 2 runs (167 atoms): 73 to 107 s each on one shared H100.", "anneals by molecular dynamics, and relaxations with a learned potential, and not DFT, 2 runs (167 atoms): 151 to 204 s each on one shared H100.", "r²SCAN single points at the search's sites, with the search for lower states, in our DFT code, 7 runs (167 atoms): 311 to 6,060 s each on 8 vCPUs (AMD EPYC, Intel Xeon).", "r²SCAN relaxation and single point, in our DFT code, 10 runs (167 to 168 atoms): 173 to 553 s each on 8 vCPUs (AMD EPYC, Intel Xeon).", "single points in HSE06, DD-PBE0, HISS, with the search for lower states, in our DFT code, 7 runs (167 atoms): 555 to 1,920 s each on 16 vCPUs (AMD EPYC, Intel Xeon).", "HSE06 relaxation and single point, in our DFT code, 5 runs (167 atoms): 363 to 1,414 s each on 16 vCPUs (AMD EPYC, Intel Xeon).", "single points in HSE06, DD-PBE0, HISS, with the search for lower states, in our DFT code, 13 runs (167 atoms): 41 to 65 s each on one H100.", "single points in HSE06, DD-PBE0, HISS, with the search for lower states, in our DFT code (168 atoms): 41 s on one H200.", "HSE06 relaxation and single point, in our DFT code (168 atoms): 24 s on one H200.", "rough r²SCAN relaxations of a search, in our DFT code (168 atoms): 69 s on 8 vCPUs (AMD EPYC).", "single points in r²SCAN, HSE06, DD-PBE0, HISS, with the search for lower states, in our DFT code (168 atoms): 112 s on one H200.", "single points in HSE06, with the search for lower states, in our DFT code (168 atoms): 37 s on one H200.", "the whole cell's rough r²SCAN force constants, by finite differences, in our DFT code, 9 runs (167 atoms): 128 to 253 s each on one H100.", "HSE06 relaxation and single point, in our DFT code, 4 runs (167 atoms): 21 to 27 s each on one H100.", "the whole cell's rough r²SCAN force constants, by finite differences, in our DFT code, 9 runs (167 atoms): 6,043 to 34,617 s each on 4 vCPUs (AMD EPYC, Intel Xeon).", "r²SCAN saddle search and single point, in our DFT code, 11 runs (167 atoms): 182 to 451 s each on 8 vCPUs (AMD EPYC, Intel Xeon).", "HSE06 saddle search and single point, in our DFT code, 3 runs (167 atoms): 648 to 919 s each on 16 vCPUs (AMD EPYC, Intel Xeon).", "HSE06 saddle search and single point, in our DFT code, 8 runs (167 atoms): 28 to 39 s each on one H100.", "the molecule O₂ in each method, in our DFT code (2 atoms): 256 s on 8 vCPUs (AMD EPYC)."]}